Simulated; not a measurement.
{"formula": "CrTiF6", "space_group": "P-1", "property": "band gap", "method": {"name": "HSE06, without phonons or spin–orbit coupling", "program": "dft", "known_error": "In our tests on 44 magnetic insulators of 3d metals, HSE06 missed the measured gap, mostly an edge of absorption, by 0.7 eV on average, and was usually too wide."}, "notes": ["Whether the gap is direct is judged in the zone of the magnetic cell, which is twice as large as the crystal's primitive cell and folds its bands.", "Excitations within a partly filled d shell can absorb light far below this gap.", "The remaining notes are on the crystal's structure and ground state.", "r²SCAN+U can choose the wrong magnetic order, or give one to a crystal that really has none.", "With a U, an order of the d orbitals can distort a crystal far more than it really does."], "structure": {"cell": {"a": 4.994, "b": 5.044, "c": 5.373, "alpha": 90.02, "beta": 117.6, "gamma": 119.23}, "sites": [["Cr", "1a", 0, 0, 0], ["Ti", "1g", 0, 0.5, 0.5], ["F", "2i", 0.1145, 0.873, 0.7461], ["F", "2i", 0.125, 0.7521, 0.241], ["F", "2i", 0.4903, 0.3572, 0.2376]], "relaxed_in": "r²SCAN+U (U = 1 eV on Cr and 1.4 eV on Ti)", "starting_structure": "a calculated one from the Open Quantum Materials Database"}, "values": {"band_gap_eV": 2.67, "gap_type": "indirect", "least_direct_gap_eV": 2.74, "sizes_of_the_largest_moments_within_atomic_spheres_μB": {"Cr": 2.44, "Ti": 0.72}}, "ground_state": {"method": "r²SCAN+U", "program": "dft", "energy_above_hull_meV_per_atom": 0, "band_gap_eV": 1.43, "magnetic_order": "antiferromagnetic"}, "notes_on_the_results": {"notes": ["The remaining notes are on the crystal's structure and ground state.", "The crystal's relaxation began in space group R-3 with 8 atoms in the primitive cell, and didn't keep that symmetry."]}, "run_times": {"this_property": ["HSE06 single point with band energies (16 atoms, 40 k-points, bands at 6 k-points, spin-polarised): 50 s on 16 vCPUs (AMD EPYC)."]}}